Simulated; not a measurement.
{"formula": "Cs4ZnO3", "space_group": "P2_1/c", "property": "electric field gradients and quadrupole couplings", "method": {"name": "r²SCAN+rVV10", "program": "dft", "known_error": "In our tests on 74 crystals, 83 quadrupole couplings of various elements lay typically 10% from the measured ones, and within 25% four times in five, though small ones can be far off."}, "notes": ["The gradients are for atoms at rest. Vzz is the tensor's principal value of largest size. A coupling is the size of eQVzz/h, for the isotope's tabulated quadrupole moment Q (Stone, IAEA, INDC(NDS)-0833, 2021). A site's number counts its element's sites in the structure's order.", "The remaining notes are on the crystal's structure and ground state.", "The gap of an oxide of Zn, Cd, In or tetravalent Sn in r²SCAN+rVV10 is often half the real one."], "caution": "Some of these results are doubtful; see the notes after them.", "structure": {"cell": {"a": 7.057, "b": 18.32, "c": 6.971, "beta": 114.91}, "sites": [["Cs", "4e", 0.153, 0.0756, 0.1557], ["Cs", "4e", 0.2067, 0.6976, 0.1745], ["Cs", "4e", 0.2979, 0.5008, 0.2047], ["Cs", "4e", 0.3258, 0.196, 0.7881], ["Zn", "4e", 0.2857, 0.6163, 0.7865], ["O", "4e", 0.035, 0.5933, 0.8096], ["O", "4e", 0.3086, 0.6004, 0.5286], ["O", "4e", 0.4905, 0.161, 0.4825]], "relaxed_in": "r²SCAN+rVV10", "starting_structure": "a calculated one from the Materials Project"}, "values": {"sites": {"Cs1": {"Vzz_1e21_V_per_m2": -18.3, "asymmetry": 0.13, "isotope": "133Cs", "quadrupole_coupling_size_MHz": 1.52, "highest_NQR_line_MHz": 0.325}, "Cs2": {"Vzz_1e21_V_per_m2": 9.12, "asymmetry": 0.95, "isotope": "133Cs", "quadrupole_coupling_size_MHz": 0.756, "highest_NQR_line_MHz": 0.146}, "Cs3": {"Vzz_1e21_V_per_m2": -3.8, "asymmetry": 1.0, "isotope": "133Cs", "quadrupole_coupling_size_MHz": 0.315, "highest_NQR_line_MHz": 0.06}, "Cs4": {"Vzz_1e21_V_per_m2": 14.0, "asymmetry": 0.75, "isotope": "133Cs", "quadrupole_coupling_size_MHz": 1.16, "highest_NQR_line_MHz": 0.234}, "Zn": {"Vzz_1e21_V_per_m2": 20.2, "asymmetry": 0.02, "Vzz_axis": "at 89° to its shortest bond (to O)", "isotope": "67Zn", "quadrupole_coupling_size_MHz": 59.7, "highest_NQR_line_MHz": 17.9}, "O1": {"Vzz_1e21_V_per_m2": 5.0, "asymmetry": 0.73, "isotope": "17O", "quadrupole_coupling_size_MHz": 3.09, "highest_NQR_line_MHz": 0.856}, "O2": {"Vzz_1e21_V_per_m2": 4.81, "asymmetry": 0.69, "isotope": "17O", "quadrupole_coupling_size_MHz": 2.98, "highest_NQR_line_MHz": 0.83}, "O3": {"Vzz_1e21_V_per_m2": 4.99, "asymmetry": 0.64, "isotope": "17O", "quadrupole_coupling_size_MHz": 3.09, "highest_NQR_line_MHz": 0.867}}}, "ground_state": {"method": "r²SCAN+rVV10", "program": "dft", "energy_above_hull_meV_per_atom": 0, "magnetic_order": "none"}, "notes_on_the_results": {"notes": ["Among the atoms of Zn, Vzz lies along 2 different directions.", "Where the asymmetry is near 1, Vzz's sign and axis say little."]}, "run_times": {"this_property": ["r²SCAN+rVV10 single point with electric field gradients (32 atoms, 60 k-points): 39 s on 16 vCPUs (AMD EPYC)."]}}